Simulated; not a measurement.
{"formula": "Hf4C3S", "space_group": "P6_3/mmc", "property": "Bader charges", "method": {"name": "r²SCAN, with Bader's analysis of the density", "program": "our DFT code", "known_error": "In our tests on over 100 crystals, our DFT code's and VASP's mean charges of an element differed by 0.01 e in the median, and by about 0.3 e at most, in perchlorates, where our DFT code's match a calculation with all the electrons."}, "notes": ["Sites are numbered by element in the order of the structure's list, and are given only where an element's atoms differ by 0.05 e or more.", "A Bader charge is not an oxidation state: in a salt it's usually smaller, and in an alloy it also counts how the atoms share the space.", "Our own script averages the atoms' charges, and gives any maximum of the density on a bond between two like atoms of a non-metal or metalloid to those atoms.", "Electrons between the atoms, as in an electride, count as an atom's unless the density has a maximum there.", "The values leave out spin–orbit coupling."], "values": {"mean_charges_e": {"Hf": 1.96, "C": -2.15, "S": -1.39}, "charges_of_unlike_sites_e": {"Hf1": 1.93, "Hf2": 1.99}, "mean_basin_volumes_Å3": {"Hf": 11.7, "C": 14.1, "S": 20.5}}, "structure": {"cell": {"a": 3.34, "c": 22.684}, "sites": [["Hf", "4e", 0, 0, 0.1686], ["Hf", "4f", "1/3", "2/3", 0.0561], ["C", "2a", 0, 0, 0], ["C", "4f", "1/3", "2/3", 0.6193], ["S", "2c", "1/3", "2/3", 0.25]], "relaxed_in": "r²SCAN", "starting_structure": "a calculated one from the Open Quantum Materials Database"}, "ground_state": {"method": "r²SCAN", "program": "our DFT code", "energy_above_hull_meV_per_atom": 14, "magnetic_order": "none"}, "run_times": {"this_property": ["Our DFT code, r²SCAN single point with Bader charges (16 atoms, 675 k-points): 17 s on 16 vCPUs (AMD EPYC)."]}}